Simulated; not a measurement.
{"formula": "Sb2TeSe2", "space_group": "R3m", "property": "point defect", "of": {"defect": "interstitial Sb"}, "method": {"name": "HSE06 supercell at one k-point, with the atoms held where r²SCAN+rVV10 left them after a search in PBEsol, and corrected for its size", "program": "VASP 6.6.1, with our DFT code for the band gap and the permittivities, our DFT code for the step to the valence-band top, and pydefect 0.10.1 for the correction", "known_error": "This sort of defect wasn't checked systematically, but donors' levels deeper than 0.1 eV were 0.3 eV from measured ones on average, and anion vacancies' 0.5 eV. Any check of this hybrid's levels against measurement, here or in the notes, used r²SCAN's step from the supercell's highest filled level to the valence-band top. None was repeated with the hybrid's own step, which is used here. That step is calculated in our DFT code, and is taken to be the same in VASP."}, "notes": ["Charges from +3 to +1 were calculated, in a supercell of 50 atoms whose images lie 10.9 Å apart. There, at one mean-value k-point, away from Γ, VASP relaxed 13 defect structures with PBEsol, and then, with r²SCAN+rVV10, the best at each charge that the defect held. A relaxation stops, often at its first step in the second functional, once it is predicted to gain under 4 meV more in the first or 8 meV in the second, and that gain is counted. One that runs out of steps may have up to 50 meV left. The size correction (after Kumagai and Oba) uses a static permittivity of 21 to 189 by axis.", "Only its likeliest places were calculated, so a lower one may have been missed. Only the nearest neighbours are listed, so longer bonds may be left out.", "The remaining notes are on the crystal's structure and ground state.", "The ground state's two gaps alone don't show whether spin–orbit coupling has inverted the bands.", "Without spin–orbit coupling, a narrow gap in r²SCAN+rVV10 of a compound of Sb, Te, Hg or Tl can be too wide as well as too narrow.", "With spin–orbit coupling a gap in r²SCAN+rVV10 is usually too narrow, unless the bands are inverted, so it needn't be nearer the real one than the gap without."], "caution": "Some of these results are doubtful; see the notes after them.", "structure": {"cell": {"a": 4.116, "c": 29.679}, "sites": [["Sb", "3a", 0, 0, 0], ["Sb", "3a", 0, 0, 0.2097], ["Te", "3a", 0, 0, 0.3928], ["Se", "3a", 0, 0, 0.6041], ["Se", "3a", 0, 0, 0.8258]], "relaxed_in": "r²SCAN+rVV10", "starting_structure": "a calculated one from the Materials Project"}, "values": {"host_band_gap_eV": 0.64, "stable_charges": null, "transition_levels": [{"charges": "+3/+1", "above_valence_band_eV": 0.53, "below_conduction_band_eV": 0.11}, {"charges": "+1/0", "above_valence_band_eV": null, "below_conduction_band_eV": null}]}, "ground_state": {"method": "r²SCAN+rVV10", "program": "our DFT code", "energy_above_hull_meV_per_atom": 9, "magnetic_order": "none"}, "notes_on_the_results": {"notes": ["VASP then ran HSE06 on three of the defect's structures and on the perfect cell, with the atoms held. Those are the states that were stable in r²SCAN or might become so, and the hybrid hasn't tested any other charge. The valence-band top is the perfect cell's highest level, moved by HSE06's own step from its k-point to the true top, and the gap of 0.6 eV is HSE06's by our DFT code. These values leave out spin–orbit coupling, which narrows the ground state's gap by 0.33 eV. The step from the perfect cell's highest filled level to the valence-band top is 0.21 eV, by two HSE06 runs in our DFT code on r²SCAN+rVV10's structures: the perfect supercell at its one k-point, and the crystal's own cell on a k-mesh. Having only one k-point shifts that level, usually downwards through the exact exchange, and counting the step from it cancels that error.", "The study in r²SCAN has these doubts. No charge more negative than +1 was calculated. The defect may rearrange again to take more carriers, so which of those are stable isn't known. The hybrid ran only on its structures, so a level beside a charge of 0 isn't settled here either.", "As the Fermi level rises through the gap, the defect's charge seems to go from +3 to +1, then 0. (+3/+1) lies 0.53 eV above the valence-band top and 0.11 eV below the conduction-band bottom. It takes more than one electron at once, but there the charge +2 lies 0.10 eV higher by a hydrogen-like estimate, so near that a negative U isn't shown. (+1/0) is shallow: no supercell had that charge, and a hydrogen-like model with a calculated band mass of 0.84 free-electron masses binds it by under 0.01 eV. No negative state was found to be stable in the gap.", "Counting from the valence-band top, the study from r²SCAN+rVV10's energies, in the same gap, has (+3/+1) at 0.49 eV; (+1/0) shallow, under 0.01 eV from the conduction-band bottom by a hydrogen-like model. Not all of that study's levels are settled.", "At a charge of +3, it has 3 Se at 2.79 to 2.82 Å, 3 Te at 2.96 to 3.01 Å and 1 Sb at 3.33 Å. At a charge of +1, it has 3 Se at 2.75 to 2.84 Å, 1 Sb at 2.85 Å and 3 Te at 3.18 to 3.48 Å, and one Sb atom has moved 0.7 Å away from it.", "No run was made at a charge of 0, so a deeper state there isn't ruled out. No run was made at a negative charge, since the search stops where PBEsol shows no level of the defect's own for more electrons, so such a state isn't ruled out.", "The remaining notes are on the crystal's structure and ground state.", "Learned potentials relaxed some other structures of this formula and put them higher, and DFT didn't calculate them, so one may still be lower."]}, "run_times": {"this_property": ["Our DFT code, r²SCAN single point, 2 runs (5 atoms): 7 s (100 k-points) and 10 s (338 k-points) on 4 vCPUs (AMD EPYC).", "Our DFT code, r²SCAN single point with band energies, 4 runs (5 atoms): from 7 s (144 k-points, bands at 4 k-points) to 17 s (200 k-points, bands at 104 k-points) on 4 vCPUs (AMD EPYC), summing to 45 s.", "Our DFT code, HSE06 single point with band energies (5 atoms, 121 k-points, bands at 8 k-points): 1.9 min on 16 vCPUs (AMD EPYC).", "Our DFT code, r²SCAN DFPT Γ-point phonons, permittivity and Born charges with their ground state (5 atoms, 338 k-points, 3,267-point k-mesh for the density and further k-points of its own for the field's response): 74 s on 16 vCPUs (AMD EPYC).", "pydefect, finite-size charge corrections, 19 runs: 2 to 4 s each on 4 vCPUs, summing to 48 s.", "Our DFT code, HSE06 single point of the perfect supercell for the step to the valence-band top (50 atoms, 1 k-point): 18 s on 16 vCPUs (Intel Xeon).", "Our DFT code, HSE06 single point with band edges for the step to the valence-band top (5 atoms, 147 k-points): 13 s on 16 vCPUs (Intel Xeon).", "Its runs, timed or not, include those on the perfect crystal, and the semilocal search for the defect's structures."]}}